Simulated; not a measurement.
{"material": "amorphous Hf₁O₁.₇₁N₀.₁₉ on monolayer WSe₂", "family": "amorphous insulators on monolayer channels", "design": {"channel": "WSe2", "host": "Hf", "guest": null, "share": 0.3, "nitrogen": 0.1}, "what": "one periodic stack of amorphous Hf₁O₁.₇₁N₀.₁₉ and monolayer WSe₂, with two interfaces", "formula": "Hf41W12H8N8O74Se24", "method": "A stack is periodic, with one perfect trigonal prismatic sheet of 12 formula units between the two faces of a film of the insulator. The film was melted and quenched alone by the learned potential PET-MAD, with every mass set to 25 u, and four hydrogens on each face, which extra anions balance (two H₂O in an oxide). Restraints kept it within 21 Å, the anions apart, and each hydrogen on an anion near its face. That potential, with D3's dispersion, laid the sheet on the film and set the stack's height. Then r²SCAN+rVV10 relaxed its atoms for up to about eight steps at Γ, and r²SCAN at one other k-point lined up the sheet and the film's middle by the potentials at their atoms. The insulator's edges are medians over 6 cells of the glass alone, which PET-MAD quenched and r²SCAN relaxed. They are from PBE0 with 1/ε∞ of exact exchange, in one snapshot of PET-MAD's zero-point and 300 K vibrations. The sheet is cut from the 2H crystal, as r²SCAN+rVV10 relaxes that. Its edges are the free sheet's in HSE06, each moved as spin–orbit coupling moves r²SCAN's. The code is our DFT code, but for the crystal, the spin–orbit shifts and the glass's ε∞, which are VASP's.", "check_against_measurements": {"summary": "This method failed its check, against 20 barriers for holes by photoemission on MoS₂ and WS₂ of one or more layers. A change of insulator was 1.31 eV off (root mean square), where 0.5 was allowed and predicting no change gives 1.28. The values were 1.0 eV off, and the worst, one each of TiO₂ and ZnO, 2.5 eV. Three changes of channel on silica were 0.95 eV off, against 0.57. Six conduction edges by internal photoemission were from 0.4 eV too low to 1.4 eV too high. These figures are from before hydrogen was tethered to the anions in the melt. The channel's gap, which the barrier for electrons subtracts, is unchecked, as are the density, the permittivity and the bonds.", "properties": {}}, "caveats": ["The barriers rest on the dipoles of the film's faces, which the potential and the assumed amount of hydrogen set, and the standard errors leave that out. The potential feels no long-range field, and nothing keeps a film unpolarised. So a stack's barriers are for the film's middle, between faces whose own can differ by 2 eV. An insulator that is grown on a sheet may meet it quite differently, and its screening of the sheet's gap isn't included.", "A stack has a gap if r²SCAN gives it over 0.3 eV at its one k-point. The others are averaged in, and the mean is unsound if they are the majority.", "By our own rule, a cell is partly crystallised if its cations' strongest Bragg peak is over half a perfect crystal's. Glassy ones have 0.15 to 0.4 of it, and some lie between.", "The hybrid's gaps of these glasses can miss those of real films by about 2 eV either way. Silica's is 9.9 eV against a measured 8.9 (Afanas'ev and Stesmans, 2000).", "The quick quench leaves defects in some films, such as molecules of water, or silicon with under four anions."], "this_stack": {"electron_barrier_ev": 1.377, "hole_barrier_ev": 2.156, "r2scan_gap_at_one_k_point_ev": 2.264}, "mean_of_all_stacks": {"electron_barrier_ev": 1.568, "hole_barrier_ev": 1.964, "percent_with_a_gap": 100.0}, "partly_crystallised": false, "strongest_bragg_peak_of_the_cations": 0.353, "closest_pair_across_without_hydrogen": {"atoms": "Se–O", "angstrom": 3.0}, "hydrogens_on_no_anion": 0, "quench_ps": 13.8, "structure_from_learned_potential": {"lattice_angstrom": [[11.424, 0.0, 0.0], [-5.712, 9.894, 0.0], [0.0, 0.0, 23.226]], "sites_fractional": [["W", 0.1547, 0.6855, 0.0634], ["Se", 0.8207, 0.3504, 0.9914], ["Se", 0.8214, 0.3506, 0.1346], ["W", 0.3206, 0.0169, 0.0639], ["Se", 0.9874, 0.6846, 0.992], ["Se", 0.9868, 0.6835, 0.1354], ["W", 0.1543, 0.1839, 0.0631], ["Se", 0.8216, 0.851, 0.9915], ["Se", 0.8182, 0.851, 0.134], ["W", 0.3215, 0.5181, 0.0629], ["Se", 0.9877, 0.1839, 0.9914], ["Se", 0.9869, 0.1834, 0.1337], ["W", 0.4873, 0.8505, 0.0632], ["Se", 0.1544, 0.5181, 0.9915], ["Se", 0.1554, 0.5195, 0.1337], ["W", 0.4871, 0.3508, 0.0634], ["Se", 0.1532, 0.0161, 0.9927], ["Se", 0.1538, 0.0178, 0.1354], ["W", 0.6532, 0.6846, 0.0627], ["Se", 0.321, 0.3504, 0.9918], ["Se", 0.3206, 0.3511, 0.1346], ["W", 0.8192, 0.0171, 0.0627], ["Se", 0.4871, 0.684, 0.991], ["Se", 0.4875, 0.6839, 0.1348], ["W", 0.6548, 0.1835, 0.0635], ["Se", 0.3208, 0.8514, 0.9917], ["Se", 0.3212, 0.8509, 0.1352], ["W", 0.8211, 0.5169, 0.0635], ["Se", 0.488, 0.1838, 0.9926], ["Se", 0.4881, 0.1847, 0.135], ["W", 0.9868, 0.8508, 0.0641], ["Se", 0.6544, 0.5167, 0.992], ["Se", 0.6539, 0.5184, 0.1339], ["W", 0.9872, 0.351, 0.0627], ["Se", 0.6535, 0.0172, 0.9912], ["Se", 0.6537, 0.0166, 0.1351], ["Hf", 0.936, 0.999, 0.4544], ["O", 0.3924, 0.2336, 0.6478], ["N", 0.928, 0.3308, 0.6045], ["O", 0.2229, 0.4199, 0.643], ["Hf", 0.8566, 0.0104, 0.7226], ["N", 0.6911, 0.0092, 0.6878], ["Hf", 0.7417, 0.4307, 0.5878], ["N", 0.4835, 0.6839, 0.6426], ["O", 0.3333, 0.5778, 0.291], ["Hf", 0.9748, 0.7831, 0.7074], ["O", 0.0593, 0.3672, 0.252], ["Hf", 0.7376, 0.2002, 0.6697], ["O", 0.1655, 0.4911, 0.7406], ["O", 0.9149, 0.0327, 0.2732], ["O", 0.303, 0.8465, 0.5274], ["Hf", 0.1781, 0.1234, 0.6845], ["N", 0.4326, 0.4073, 0.7871], ["O", 0.6847, 0.6628, 0.859], ["O", 0.9007, 0.8097, 0.2508], ["O", 0.1875, 0.2672, 0.7368], ["Hf", 0.7717, 0.8192, 0.3068], ["Hf", 0.6622, 0.6662, 0.6549], ["O", 0.5653, 0.1588, 0.7163], ["O", 0.5903, 0.1454, 0.4749], ["O", 0.1125, 0.5997, 0.4644], ["O", 0.7724, 0.6359, 0.3311], ["O", 0.4172, 0.296, 0.4596], ["O", 0.0452, 0.1324, 0.3865], ["Hf", 0.0667, 0.4794, 0.6644], ["Hf", 0.6391, 0.3711, 0.2978], ["Hf", 0.7732, 0.1643, 0.5101], ["Hf", 0.3367, 0.476, 0.7234], ["O", 0.9901, 0.1295, 0.6627], ["O", 0.9354, 0.4383, 0.82], ["O", 0.703, 0.799, 0.731], ["O", 0.1789, 0.1659, 0.5946], ["O", 0.578, 0.6769, 0.2915], ["O", 0.7612, 0.0333, 0.4406], ["O", 0.5703, 0.3352, 0.5449], ["O", 0.4676, 0.6478, 0.7654], ["O", 0.0262, 0.7722, 0.3564], ["O", 0.8333, 0.1936, 0.3411], ["O", 0.1541, 0.0947, 0.4686], ["Hf", 0.0497, 0.2388, 0.5859], ["O", 0.0175, 0.9668, 0.734], ["Hf", 0.5312, 0.8181, 0.7107], ["O", 0.7, 0.5874, 0.5858], ["O", 0.3418, 0.0843, 0.5358], ["Hf", 0.4369, 0.4732, 0.3131], ["O", 0.2714, 0.0678, 0.3485], ["Hf", 0.0095, 0.4707, 0.5262], ["O", 0.4928, 0.3813, 0.2571], ["O", 0.5254, 0.4886, 0.6888], ["O", 0.9238, 0.1062, 0.528], ["Hf", 0.6324, 0.3525, 0.4537], ["O", 0.6589, 0.1703, 0.5896], ["N", 0.1753, 0.6125, 0.5969], ["O", 0.9338, 0.3099, 0.4628], ["O", 0.873, 0.8091, 0.6372], ["Hf", 0.4681, 0.7597, 0.3349], ["Hf", 0.1453, 0.5526, 0.3013], ["O", 0.4988, 0.8851, 0.4138], ["O", 0.5992, 0.1735, 0.2829], ["O", 0.2554, 0.8858, 0.4261], ["O", 0.4052, 0.4534, 0.5419], ["O", 0.921, 0.5928, 0.5585], ["Hf", 0.2724, 0.2416, 0.8162], ["Hf", 0.6173, 0.591, 0.7847], ["O", 0.3949, 0.8568, 0.747], ["Hf", 0.5117, 0.3103, 0.7244], ["N", 0.3216, 0.1317, 0.7519], ["Hf", 0.4863, 0.0336, 0.5492], ["O", 0.7896, 0.361, 0.5153], ["Hf", 0.2061, 0.7998, 0.6084], ["O", 0.3093, 0.1608, 0.8842], ["O", 0.2352, 0.2737, 0.3041], ["N", 0.9723, 0.8314, 0.4721], ["O", 0.1515, 0.4053, 0.5345], ["O", 0.1448, 0.7264, 0.2706], ["O", 0.1763, 0.9013, 0.6789], ["O", 0.666, 0.4234, 0.7844], ["O", 0.0817, 0.3971, 0.3593], ["O", 0.9542, 0.5118, 0.3238], ["Hf", 0.4634, 0.5058, 0.4567], ["O", 0.8337, 0.4991, 0.4248], ["Hf", 0.0108, 0.2164, 0.3164], ["O", 0.4159, 0.6707, 0.4991], ["Hf", 0.2554, 0.2045, 0.3961], ["Hf", 0.3764, 0.0007, 0.7135], ["Hf", 0.2344, 0.8764, 0.3392], ["O", 0.6002, 0.9498, 0.5302], ["O", 0.7631, 0.8272, 0.5136], ["O", 0.7783, 0.6323, 0.7223], ["Hf", 0.8981, 0.3752, 0.3873], ["O", 0.0043, 0.6169, 0.6844], ["Hf", 0.6211, 0.0633, 0.3574], ["O", 0.5207, 0.6743, 0.4027], ["Hf", 0.0232, 0.3355, 0.7945], ["Hf", 0.6208, 0.8402, 0.4681], ["O", 0.8989, 0.3461, 0.7181], ["Hf", 0.2984, 0.7379, 0.4528], ["Hf", 0.8524, 0.4882, 0.7557], ["O", 0.6589, 0.9239, 0.3209], ["O", 0.8958, 0.1384, 0.7835], ["O", 0.3257, 0.4122, 0.3931], ["O", 0.6799, 0.2744, 0.3785], ["Hf", 0.8799, 0.7512, 0.5528], ["O", 0.3991, 0.9442, 0.6298], ["Hf", 0.8591, 0.6845, 0.41], ["O", 0.8152, 0.8494, 0.3928], ["O", 0.5449, 0.4093, 0.3651], ["O", 0.4324, 0.9269, 0.3165], ["N", 0.1529, 0.3189, 0.85], ["Hf", 0.1756, 0.9362, 0.492], ["O", 0.7832, 0.4887, 0.2454], ["O", 0.9712, 0.6936, 0.7883], ["O", 0.2631, 0.6958, 0.3654], ["Hf", 0.3307, 0.5675, 0.5808], ["O", 0.6588, 0.5546, 0.4612], ["O", 0.0889, 0.8593, 0.5706], ["O", 0.7127, 0.3853, 0.6721], ["Hf", 0.3728, 0.2648, 0.5618], ["Hf", 0.9328, 0.6628, 0.2769], ["H", 0.9584, 0.9998, 0.247], ["H", 0.5432, 0.116, 0.2523], ["H", 0.2525, 0.2209, 0.2766], ["H", 0.0527, 0.3557, 0.2107], ["H", 0.3522, 0.1081, 0.8861], ["H", 0.6973, 0.6374, 0.8975], ["H", 0.1704, 0.3539, 0.8912], ["H", 0.0462, 0.7049, 0.8115]]}, "structure_after_r2scan": {"lattice_angstrom": [[11.424, 0.0, 0.0], [-5.712, 9.894, 0.0], [0.0, 0.0, 23.226]], "sites_fractional": [["W", 0.1459, 0.6894, 0.0629], ["Se", 0.8115, 0.3541, 0.9906], ["Se", 0.8129, 0.3535, 0.135], ["W", 0.3115, 0.0209, 0.0636], ["Se", 0.9774, 0.6879, 0.9918], ["Se", 0.9778, 0.6865, 0.1351], ["W", 0.1457, 0.1875, 0.0627], ["Se", 0.8125, 0.854, 0.9909], ["Se", 0.8088, 0.8543, 0.1343], ["W", 0.3124, 0.5213, 0.0626], ["Se", 0.9788, 0.1875, 0.9904], ["Se", 0.9774, 0.1861, 0.1334], ["W", 0.4783, 0.8543, 0.0627], ["Se", 0.1458, 0.5224, 0.9907], ["Se", 0.1466, 0.5235, 0.1338], ["W", 0.4787, 0.355, 0.0635], ["Se", 0.1438, 0.0193, 0.9917], ["Se", 0.145, 0.0215, 0.1359], ["W", 0.6445, 0.687, 0.0624], ["Se", 0.3126, 0.3543, 0.9911], ["Se", 0.3115, 0.3547, 0.1351], ["W", 0.8103, 0.0204, 0.0621], ["Se", 0.4782, 0.6876, 0.9904], ["Se", 0.4788, 0.6877, 0.1347], ["W", 0.6465, 0.1875, 0.0633], ["Se", 0.3118, 0.8556, 0.9909], ["Se", 0.3127, 0.8548, 0.1353], ["W", 0.8108, 0.5195, 0.0634], ["Se", 0.4797, 0.188, 0.9923], ["Se", 0.4794, 0.1881, 0.1354], ["W", 0.9777, 0.8545, 0.0641], ["Se", 0.6449, 0.5195, 0.9909], ["Se", 0.6452, 0.5219, 0.1351], ["W", 0.9785, 0.3547, 0.0622], ["Se", 0.6443, 0.0211, 0.9905], ["Se", 0.645, 0.0201, 0.135], ["Hf", 0.934, 0.991, 0.4542], ["O", 0.3984, 0.2499, 0.6485], ["N", 0.9286, 0.3267, 0.6048], ["O", 0.2237, 0.4205, 0.6427], ["Hf", 0.8588, 0.0106, 0.7231], ["N", 0.6929, 0.0099, 0.6879], ["Hf", 0.743, 0.4259, 0.5901], ["N", 0.4818, 0.6789, 0.6425], ["O", 0.3316, 0.5743, 0.2898], ["Hf", 0.9835, 0.7901, 0.7059], ["O", 0.0608, 0.3616, 0.2522], ["Hf", 0.7427, 0.2024, 0.6722], ["O", 0.1701, 0.4982, 0.7397], ["O", 0.9123, 0.0244, 0.2733], ["O", 0.2998, 0.8466, 0.5286], ["Hf", 0.1826, 0.1249, 0.6852], ["N", 0.435, 0.4121, 0.7875], ["O", 0.6955, 0.6795, 0.8562], ["O", 0.8993, 0.8035, 0.2516], ["O", 0.1908, 0.2713, 0.737], ["Hf", 0.7689, 0.8105, 0.3073], ["Hf", 0.6649, 0.6698, 0.6546], ["O", 0.5669, 0.1621, 0.716], ["O", 0.5906, 0.1386, 0.4803], ["O", 0.1149, 0.5944, 0.4623], ["O", 0.7739, 0.6189, 0.3305], ["O", 0.4241, 0.2831, 0.4557], ["O", 0.0429, 0.1238, 0.3858], ["Hf", 0.0744, 0.4819, 0.6622], ["Hf", 0.6508, 0.387, 0.3001], ["Hf", 0.7747, 0.1575, 0.513], ["Hf", 0.3393, 0.4798, 0.7235], ["O", 0.9925, 0.1275, 0.6635], ["O", 0.9336, 0.4376, 0.8214], ["O", 0.7004, 0.7979, 0.7291], ["O", 0.1826, 0.166, 0.5951], ["O", 0.5752, 0.6659, 0.2957], ["O", 0.7607, 0.0242, 0.4429], ["O", 0.5723, 0.3362, 0.5468], ["O", 0.4677, 0.652, 0.7657], ["O", 0.0287, 0.7633, 0.3555], ["O", 0.832, 0.186, 0.3408], ["O", 0.1556, 0.0918, 0.4693], ["Hf", 0.0507, 0.2345, 0.5862], ["O", 0.0185, 0.9675, 0.7362], ["Hf", 0.5284, 0.8187, 0.7093], ["O", 0.7021, 0.5837, 0.5882], ["O", 0.3457, 0.084, 0.54], ["Hf", 0.4253, 0.4594, 0.3083], ["O", 0.2681, 0.06, 0.3456], ["Hf", 0.0127, 0.4679, 0.5246], ["O", 0.5004, 0.3788, 0.2561], ["O", 0.5373, 0.4983, 0.6935], ["O", 0.9258, 0.1001, 0.529], ["Hf", 0.6426, 0.3433, 0.4585], ["O", 0.6547, 0.1744, 0.5947], ["N", 0.1766, 0.6058, 0.5913], ["O", 0.9304, 0.3014, 0.4631], ["O", 0.8756, 0.8101, 0.6368], ["Hf", 0.4677, 0.7528, 0.3367], ["Hf", 0.1443, 0.5471, 0.3015], ["O", 0.4995, 0.883, 0.4148], ["O", 0.6022, 0.1809, 0.2863], ["O", 0.2544, 0.8853, 0.4261], ["O", 0.4057, 0.4509, 0.5324], ["O", 0.9198, 0.5859, 0.5582], ["Hf", 0.2751, 0.2465, 0.8167], ["Hf", 0.6202, 0.5981, 0.784], ["O", 0.3975, 0.8606, 0.7501], ["Hf", 0.5143, 0.3143, 0.7259], ["N", 0.3266, 0.1374, 0.7525], ["Hf", 0.4861, 0.0268, 0.5544], ["O", 0.7901, 0.3543, 0.5177], ["Hf", 0.199, 0.7894, 0.6117], ["O", 0.3151, 0.1671, 0.8841], ["O", 0.2295, 0.259, 0.3006], ["N", 0.975, 0.8262, 0.4724], ["O", 0.1511, 0.3972, 0.5334], ["O", 0.1453, 0.7191, 0.2691], ["O", 0.1848, 0.9231, 0.6773], ["O", 0.668, 0.4279, 0.787], ["O", 0.0816, 0.3904, 0.359], ["O", 0.9487, 0.5014, 0.3218], ["Hf", 0.474, 0.4895, 0.4474], ["O", 0.8431, 0.4928, 0.4266], ["Hf", 0.0085, 0.2079, 0.3157], ["O", 0.4168, 0.6908, 0.5056], ["Hf", 0.2518, 0.1938, 0.395], ["Hf", 0.3794, 0.0027, 0.7151], ["Hf", 0.2347, 0.8705, 0.3386], ["O", 0.6102, 0.9534, 0.5363], ["O", 0.7621, 0.8194, 0.5128], ["O", 0.7907, 0.6404, 0.7247], ["Hf", 0.9002, 0.3678, 0.3869], ["O", 0.0427, 0.6502, 0.6743], ["Hf", 0.6204, 0.0589, 0.3557], ["O", 0.515, 0.6689, 0.4074], ["Hf", 0.0264, 0.3419, 0.7941], ["Hf", 0.6151, 0.835, 0.4733], ["O", 0.9071, 0.3595, 0.7176], ["Hf", 0.2992, 0.7407, 0.4537], ["Hf", 0.8502, 0.4905, 0.7581], ["O", 0.6585, 0.9157, 0.3217], ["O", 0.8981, 0.1448, 0.781], ["O", 0.318, 0.3975, 0.3897], ["O", 0.6794, 0.268, 0.3825], ["Hf", 0.8803, 0.7446, 0.5527], ["O", 0.3976, 0.9297, 0.6336], ["Hf", 0.8646, 0.6768, 0.4099], ["O", 0.8215, 0.8408, 0.3907], ["O", 0.5412, 0.4216, 0.3641], ["O", 0.4343, 0.9228, 0.3165], ["N", 0.1556, 0.3267, 0.8492], ["Hf", 0.1786, 0.9349, 0.4944], ["O", 0.7857, 0.4882, 0.2409], ["O", 0.991, 0.6943, 0.7838], ["O", 0.2633, 0.6927, 0.3654], ["Hf", 0.3328, 0.5635, 0.5767], ["O", 0.6697, 0.5484, 0.4605], ["O", 0.0872, 0.8527, 0.5717], ["O", 0.7217, 0.3937, 0.6757], ["Hf", 0.3749, 0.2657, 0.5609], ["Hf", 0.9359, 0.658, 0.2743], ["H", 0.9563, 0.9882, 0.249], ["H", 0.545, 0.1292, 0.2546], ["H", 0.2416, 0.1998, 0.2745], ["H", 0.0549, 0.3482, 0.2112], ["H", 0.3535, 0.1098, 0.8877], ["H", 0.7392, 0.7108, 0.8927], ["H", 0.1844, 0.3701, 0.8888], ["H", 0.0687, 0.7035, 0.8043]]}, "definitions": "The barrier for holes is the channel's valence edge less the insulator's, and that for electrons is the insulator's conduction edge less the channel's. By our own rule, the glass's valence edge passes over one filled level for every 20 anions, which in oxides usually puts it 0.2 to 0.7 eV under the highest, and with nitrogen can put it further. Its conduction edge passes over up to as many empty levels that are spread over fewer than ten atoms.", "run_times": ["r²SCAN and HSE06 on the channel in our DFT code, 2 runs (3 to 12 atoms): 24 to 45 s each on 16 vCPUs (AMD EPYC, Intel Xeon).", "melt, quench and vibrations of the glass with PET-MAD, 6 runs (99 atoms): 1,754 to 2,446 s each on 4 vCPUs (AMD EPYC).", "r²SCAN relaxation of the glass in our DFT code, 6 runs (99 atoms): 129 to 827 s each on 16 vCPUs (AMD EPYC, Intel Xeon).", "levels of the glass in our DFT code, once with HSE06 and twice with dielectric-dependent PBE0, 6 runs (99 atoms): 423 to 873 s each on 16 vCPUs (AMD EPYC, Intel Xeon).", "melt and quench of the film with PET-MAD, 16 runs (131 atoms): 1,026 to 1,591 s each on 4 vCPUs (AMD EPYC, Intel Xeon).", "relaxation of the sheet on the film with PET-MAD and D3, 16 runs (167 atoms): 331 to 886 s each on 4 vCPUs (AMD EPYC).", "r²SCAN+rVV10 relaxation of the stack in our DFT code, 16 runs (167 atoms): 111 to 296 s each on 16 vCPUs (AMD EPYC, Intel Xeon)."]}